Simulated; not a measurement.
{"formula": "Hf3InP", "space_group": "Cmcm", "property": "orbital make-up of the electronic states", "method": {"name": "r²SCAN, with Löwdin's projections of the states", "program": "our DFT code", "known_error": "In our tests on 61 crystals, our DFT code and VASP agreed within 0.05 eV on a centre and 1 point on a share nine times in ten, but another choice of orbitals often changes a share by 10 to 60% of itself, and typically moves a centre by 0.1 eV, or by 0.3 for an early metal's d and 0.7 for a metal's p."}, "notes": ["Our DFT code projects the states on free atoms' orbitals, made orthogonal by Löwdin's method, and our own script averages over energy, so counts and shares are approximate.", "A shell's centre is the mean energy of the middle 80% of its filled states, over all its element's atoms, and its marks are the means around their 10% and 90% points. Its count includes its share of the bonds, so a formally empty shell has one too.", "Energies are from the Fermi level, and states are counted down to −17 eV. A shell may have gaps between its marks, so its centre is a mean and needn't be a level. Weight in a distant band can pull a mark far out, and the centre too.", "Densities of states are of both spins, and are converged to about 5%, except beside narrow peaks and in dips. Those at the Fermi level are averaged over about 0.1 eV, so beside a steep edge they take in its tail.", "The rest of the states lies in shells that aren't named, such as most elements' outer s, or in no orbital, as between the atoms. Most metals' empty p shells aren't projected on, so their neighbours' counts and shares take in part of that weight.", "These states are calculated without spin–orbit coupling, which would split Hf 5d and In 5p."], "values": {"filled_shells": {"Hf 5d": {"electrons_per_atom": 3.1, "centre_eV": -2.24, "lower_mark_eV": -6.6, "upper_mark_eV": -0.4}, "In 5s": {"electrons_per_atom": 1.1, "centre_eV": -6.18, "lower_mark_eV": -7.5, "upper_mark_eV": -3.7}, "In 5p": {"electrons_per_atom": 2.5, "centre_eV": -2.4, "lower_mark_eV": -5.6, "upper_mark_eV": -1.0}, "P 3p": {"electrons_per_atom": 3.6, "centre_eV": -4.49, "lower_mark_eV": -6.0, "upper_mark_eV": -2.7}}, "states_at_the_fermi_level_per_eV_per_atom": 0.62, "mean_states_per_eV_per_atom_in_ranges_from_the_fermi_level": {"−1.5 to 0 eV": 0.65, "−0.3 to 0 eV": 0.6, "0 to 0.3 eV": 0.61, "0 to 1.5 eV": 0.5}, "shares_at_the_fermi_level_percent": {"Hf 5d": 84, "In 5p": 7, "P 3p": 2, "In 5s": 1, "the rest": 7}, "states_at_the_fermi_level_per_eV_per_atom_of_its_element": {"Hf 5d": 0.87, "In 5s": 0.021, "In 5p": 0.21, "P 3p": 0.066}}, "structure": {"cell": {"a": 3.605, "b": 11.806, "c": 9.734}, "sites": [["Hf", "4c", 0, 0.0402, 0.25], ["Hf", "8f", 0, 0.359, 0.0511], ["In", "4c", 0, 0.7419, 0.25], ["P", "4a", 0, 0, 0]], "relaxed_in": "r²SCAN", "starting_structure": "a calculated one from the Open Quantum Materials Database"}, "ground_state": {"method": "r²SCAN", "program": "our DFT code", "energy_above_hull_meV_per_atom": 90, "magnetic_order": "none"}, "notes_on_the_results": {"notes": ["Within 1.5 eV of the Fermi level the density of states, per eV and atom and averaged over about 0.1 eV, is highest (0.93) at −1.40 eV. It stays above half of that from −2.18 to −1.02 eV, which reaches beyond those 1.5 eV. Within 1.5 eV of the Fermi level it is lowest (0.42) at −0.90 eV."]}, "run_times": {"this_property": ["Our DFT code, r²SCAN single point with density of states (10 atoms, 400 k-points, 2,527-point k-mesh for the density of states): 2.0 min on 16 vCPUs (Intel Xeon)."]}}